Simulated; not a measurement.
{"formula": "PuNi3", "space_group": "R-3m", "property": "electric field gradients and quadrupole couplings", "method": {"name": "r²SCAN", "program": "dft", "known_error": "In our tests on 74 crystals, none a known magnet or with a U, 83 quadrupole couplings lay typically 10% from the measured ones, but small ones can be far off, and in four salts with nearly degenerate d orbitals Fe's Mössbauer splittings were mostly 1.6 to 3 times too large."}, "notes": ["Spin–orbit coupling is left out, which can move the gradients at and beside Pu. In our tests it moved some heavy elements' by next to nothing, and Bi's in Bi₂Se₃ by over half.", "The gradients are those of the magnetic state, whose order, uneven filling of the orbitals or slight distortion can give a site a gradient or an asymmetry that the structure's symmetry forbids. An NQR line leaves out the hyperfine field of that order, which would split it.", "The remaining notes are on the crystal's structure and ground state.", "A partly filled 5f shell has several states in r²SCAN, and a calculation can end in one that is up to 0.1 eV per atom above the lowest, with another gap and another ranking of the magnetic orders. In our tests, r²SCAN's volumes for metals with moments on plutonium ran from 6% too small to 10% too large.", "The ground state's moments on plutonium are the spins alone, without the orbital moments that spin–orbit coupling brings. The real moments on plutonium, and their order, may be quite different, and in many such metals they vanish.", "DFT can miss strong correlation in the 5f bands of plutonium, so the real states at the Fermi level may be quite different.", "r²SCAN can give a metal moments that are too large, or that the real one lacks, and can choose the wrong order."], "caution": "Some of these results are doubtful; see the notes after them.", "structure": {"cell": {"a": 4.905, "c": 24.246}, "sites": [["Pu", "3a", 0, 0, 0], ["Pu", "6c", 0, 0, 0.1407], ["Ni", "3b", 0, 0, 0.5], ["Ni", "6c", 0, 0, 0.3329], ["Ni", "18h", 0.1664, 0.8336, 0.2516]], "relaxed_in": "r²SCAN", "starting_structure": "a measured one from the Crystallography Open Database"}, "values": {"sites": null}, "ground_state": {"method": "r²SCAN", "program": "dft", "energy_above_hull_meV_per_atom": 8, "magnetic_order": "ferrimagnetic", "kind_of_order_is_decided_in_this_method": false}, "notes_on_the_results": {"notes": ["The gradients are for atoms at rest. Vzz is the tensor's principal value of largest size, in 10²¹ V/m², and η its asymmetry. C_Q is the size of eQVzz/h, for ⁶¹Ni, which has spin 3/2 and Q = +162 mb (Stone, IAEA, INDC(NDS)-0833, 2021). A site's number counts its element's sites in the structure's order. None is given as a value, since a gradient at Ni didn't settle.", "At Ni1, Vzz = −3.67 along c and η = 0.13 to 0.15, so ⁶¹Ni has C_Q = 14.4 MHz and its NQR line at 7.21 MHz. A coarser mesh of k-points changes it by 20%.", "The gradient at Ni2 didn't settle, since its Vzz of about −2.60 changes by 1.37 on a coarser mesh of k-points.", "At Ni3, Vzz = −4.41 to −4.03 and η = 0.69 to 0.77, so ⁶¹Ni has C_Q = 15.8 to 17.3 MHz and its NQR line at 8.56 to 9.40 MHz. A coarser mesh of k-points changes it by 9%.", "By Löwdin's projections, Ni1's d orbitals hold 8.80 electrons, and dxy + dx²−y² − (dxz + dyz)/2 − dz² is +0.07, with z along the axis of Vzz; Ni3's d orbitals hold 8.81 electrons, and dxy + dx²−y² − (dxz + dyz)/2 − dz² is +0.03, with z along the axis of Vzz. These counts move charge from anions to cations, so they compare only between sites with like neighbours, and to about 0.03 electron. A positive imbalance makes Vzz more positive, but uneven p orbitals, which aren't counted, often outweigh it.", "Vzz at other sites: Pu1 +28.9, Pu2 −9.52 to −6.88. Vzz at Pu is unsure, since the f shell may be partly filled, and this calculation can't be relied on for which of its orbitals are filled.", "At another element's site that isn't called unsure, a coarser mesh of k-points may change the gradient by up to a quarter, or by 0.04 × 10²¹ V/m² where it is small.", "The remaining notes are on the crystal's structure and ground state.", "The magnetic order is undecided, since the lowest states are too close to rank with confidence.", "In its magnetic order, a distortion strains the crystal by up to 0.5% and shifts atoms by up to 0.04 Å, which is averaged out in the structure that is given."]}, "run_times": {"this_property": ["r²SCAN single point with electric field gradients, with its SCF unconverged, 3 runs (24 atoms, spin-polarised): from 13 min (250 k-points) to 33 min (616 k-points) on 16 vCPUs (AMD EPYC), summing to 66 min.", "r²SCAN single point with electric field gradients (24 atoms, 616 k-points, spin-polarised): 95 min on 16 vCPUs (AMD EPYC).", "r²SCAN single point with electric field gradients (24 atoms, 250 k-points, spin-polarised): 67 min on 32 vCPUs (Intel Xeon).", "r²SCAN single point, with its SCF unconverged (24 atoms, 250 k-points, spin-polarised): 11 min on 16 vCPUs (AMD EPYC).", "r²SCAN single point (24 atoms, 250 k-points, spin-polarised): 43 min on 32 vCPUs (Intel Xeon).", "Together these used 105 vCPU-hours."]}}